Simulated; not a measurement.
{"formula": "LiTl2MoCl6", "space_group": "R-3m", "property": "Bader charges", "method": {"name": "r²SCAN+U+rVV10 (U = 2.7 eV on Mo), with Bader's analysis of the density", "program": "our DFT code", "known_error": "In our tests on over 100 crystals, our DFT code's and VASP's mean charges of an element differed by 0.01 e in the median, and by about 0.3 e at most, in perchlorates, where our DFT code's match a calculation with all the electrons."}, "notes": ["Sites are numbered by element in the order of the structure's list, and are given only where an element's atoms differ by 0.05 e or more.", "A Bader charge is not an oxidation state: in a salt it's usually smaller, and in an alloy it also counts how the atoms share the space.", "Our own script averages the atoms' charges, and gives any maximum of the density on a bond between two like atoms of a non-metal or metalloid to those atoms.", "The values leave out spin–orbit coupling.", "The remaining notes are on the crystal's structure and ground state.", "r²SCAN+U+rVV10 can choose the wrong magnetic order, or give one to a crystal that really has none."], "caution": "The crystal's structure or ground state is in some doubt; see the notes after the results.", "structure": {"cell": {"a": 6.956, "c": 35.1}, "sites": [["Li", "6c", 0, 0, 0.0862], ["Tl", "6c", 0, 0, 0.2055], ["Tl", "6c", 0, 0, 0.3726], ["Mo", "3a", 0, 0, 0], ["Mo", "3b", 0, 0, 0.5], ["Cl", "18h", 0.165, 0.835, 0.9587], ["Cl", "18h", 0.1656, 0.8344, 0.5404]], "relaxed_in": "r²SCAN+U+rVV10 (U = 2.7 eV on Mo)", "starting_structure": "a calculated one from the Alexandria database"}, "values": {"mean_charges_e": {"Li": 0.91, "Tl": 0.81, "Mo": 1.74, "Cl": -0.71}, "charges_of_unlike_sites_e": {"Mo1": 1.71, "Mo2": 1.76}, "mean_basin_volumes_Å3": {"Li": 3.4, "Tl": 30.8, "Mo": 13.5, "Cl": 27.7}}, "ground_state": {"method": "r²SCAN+U+rVV10", "program": "our DFT code", "energy_above_hull_meV_per_atom": 0, "magnetic_order": "antiferromagnetic"}, "notes_on_the_results": {"notes": ["The remaining notes are on the crystal's structure and ground state.", "The ground state's band edges weren't searched for again with spin–orbit coupling, so its gap with that may be too wide.", "The gap in r²SCAN+U+rVV10 may be too narrow, but a U on Mo or W can also open a gap in a crystal that is really a metal."]}, "run_times": {"this_property": ["Our DFT code, r²SCAN+U+rVV10 single point with Bader charges (40 atoms, 54 k-points, spin-polarised): 80 s on 16 vCPUs (Intel Xeon)."]}}